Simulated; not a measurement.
{"formula": "Sc2TiO5", "space_group": "Pnma", "property": "infrared spectrum", "method": {"name": "r²SCAN, from the harmonic vibrations at Γ and the Born charges", "program": "dft", "known_error": "In our tests of r²SCAN on 200 measured infrared and Raman lines of 41 crystals, half of the frequencies were within 1.6% and nine in ten within 7%, soft ones worst, but no intensity was compared with a measurement."}, "notes": ["By symmetry, the optical modes are 16Ag + 8B1g + 16B2g + 8B3g, seen in Raman spectra alone; 15B1u + 7B2u + 15B3u, seen in infrared spectra alone; and 8Au, seen in neither.", "Only a few kinds of bond are examined in naming a mode's motion, so it may also stretch others.", "The lines are at their harmonic, transverse frequencies. Stability away from Γ wasn't calculated. Intensities are areas, averaged over directions and for a mole of the formula as it's written. A relative one has the largest as 100, and is null where symmetry forbids the line. Brackets give the direction of the field that is absorbed. Only the main shares of the kinetic energy are given.", "The remaining notes are on the crystal's structure and ground state.", "In a wide-gap oxide of Ti, V, Nb, Ta, Mo or W, the gap in r²SCAN is typically 0 to 15% below the measured edge of absorption, by our tests."], "caution": "Some of these results are doubtful; see the notes after them.", "structure": {"cell": {"a": 7.02, "b": 3.515, "c": 14.432}, "sites": [["Sc", "4c", 0.0715, 0.25, 0.0968], ["Sc", "4c", 0.1484, 0.25, 0.7264], ["Ti", "4c", 0.1278, 0.25, 0.4285], ["O", "4c", 0.2879, 0.25, 0.3284], ["O", "4c", 0.353, 0.25, 0.5063], ["O", "4c", 0.3706, 0.25, 0.1486], ["O", "4c", 0.4232, 0.25, 0.6855], ["O", "4c", 0.4394, 0.25, 0.9461]], "relaxed_in": "r²SCAN", "starting_structure": "a calculated one from the Alexandria database"}, "values": {"infrared_active_lines": 37, "strongest_line_cm-1": 635, "its_intensity_km_per_mol": 1801, "total_intensity_km_per_mol": 11448, "highest_polar_longitudinal_frequency_cm-1": 888, "lines": [{"frequency_cm-1": 69, "symmetry": "Au", "relative_intensity": null, "raman_active": false, "kinetic_energy": "Sc 46%, O 30%, Ti 24%"}, {"frequency_cm-1": 89, "symmetry": "Ag", "relative_intensity": null, "raman_active": true, "kinetic_energy": "O 51%, Sc 44%"}, {"frequency_cm-1": 103, "symmetry": "B1u (∥ c)", "relative_intensity": 0, "raman_active": false, "kinetic_energy": "Ti 35%, Sc 33%, O 32%"}, {"frequency_cm-1": 105, "symmetry": "Ag", "relative_intensity": null, "raman_active": true, "kinetic_energy": "Sc 66%, Ti 20%"}, {"frequency_cm-1": 107, "symmetry": "B1g", "relative_intensity": null, "raman_active": true, "kinetic_energy": "Sc 71%, O 24%"}, {"frequency_cm-1": 122, "symmetry": "B3g", "relative_intensity": null, "raman_active": true, "kinetic_energy": "Sc 80%, O 16%"}, {"frequency_cm-1": 124, "symmetry": "B1u (∥ c)", "relative_intensity": 34, "raman_active": false, "kinetic_energy": "O 71%, Sc 27%"}, {"frequency_cm-1": 126, "symmetry": "B3u (∥ a)", "relative_intensity": 0, "raman_active": false, "kinetic_energy": "Sc 51%, O 33%, Ti 16%"}, {"frequency_cm-1": 141, "symmetry": "B2g", "relative_intensity": null, "raman_active": true, "kinetic_energy": "Ti 38%, Sc 34%, O 27%"}, {"frequency_cm-1": 164, "symmetry": "B2u (∥ b)", "relative_intensity": 11, "raman_active": false, "kinetic_energy": "Sc 55%, Ti 29%, O 16%"}, {"frequency_cm-1": 166, "symmetry": "B2g", "relative_intensity": null, "raman_active": true, "kinetic_energy": "O 47%, Ti 32%, Sc 20%"}, {"frequency_cm-1": 173, "symmetry": "Au", "relative_intensity": null, "raman_active": false, "kinetic_energy": "Sc 57%, Ti 30%"}, {"frequency_cm-1": 175, "symmetry": "B3u (∥ a)", "relative_intensity": 0, "raman_active": false, "kinetic_energy": "Sc 54%, O 27%, Ti 19%"}, {"frequency_cm-1": 178, "symmetry": "B1u (∥ c)", "relative_intensity": 0, "raman_active": false, "kinetic_energy": "Sc 53%, Ti 28%, O 20%"}, {"frequency_cm-1": 178, "symmetry": "B1g", "relative_intensity": null, "raman_active": true, "kinetic_energy": "Sc 67%, O 28%"}, {"frequency_cm-1": 181, "symmetry": "Au", "relative_intensity": null, "raman_active": false, "kinetic_energy": "Sc 79%, Ti 16%"}, {"frequency_cm-1": 181, "symmetry": "Ag", "relative_intensity": null, "raman_active": true, "kinetic_energy": "Ti 50%, Sc 36%"}, {"frequency_cm-1": 183, "symmetry": "B2u (∥ b)", "relative_intensity": 0, "raman_active": false, "kinetic_energy": "Sc 75%, Ti 15%"}, {"frequency_cm-1": 185, "symmetry": "B3u (∥ a)", "relative_intensity": 25, "raman_active": false, "kinetic_energy": "O 40%, Sc 39%, Ti 21%"}, {"frequency_cm-1": 188, "symmetry": "B3g", "relative_intensity": null, "raman_active": true, "kinetic_energy": "Sc 93%"}, {"frequency_cm-1": 191, "symmetry": "B2g", "relative_intensity": null, "raman_active": true, "kinetic_energy": "Sc 61%, O 35%"}, {"frequency_cm-1": 197, "symmetry": "Ag", "relative_intensity": null, "raman_active": true, "kinetic_energy": "Sc 54%, O 35%"}, {"frequency_cm-1": 198, "symmetry": "B2g", "relative_intensity": null, "raman_active": true, "kinetic_energy": "Sc 60%, O 26%"}, {"frequency_cm-1": 207, "symmetry": "B3u (∥ a)", "relative_intensity": 37, "raman_active": false, "kinetic_energy": "O 75%, Sc 15%"}, {"frequency_cm-1": 210, "symmetry": "B1g", "relative_intensity": null, "raman_active": true, "kinetic_energy": "Ti 46%, Sc 39%"}, {"frequency_cm-1": 216, "symmetry": "Ag", "relative_intensity": null, "raman_active": true, "kinetic_energy": "O 68%, Sc 18%"}, {"frequency_cm-1": 217, "symmetry": "B3g", "relative_intensity": null, "raman_active": true, "kinetic_energy": "Ti 67%, O 21%"}, {"frequency_cm-1": 225, "symmetry": "B3u (∥ a)", "relative_intensity": 0, "raman_active": false, "kinetic_energy": "Sc 68%, Ti 20%"}, {"frequency_cm-1": 231, "symmetry": "B2u (∥ b)", "relative_intensity": 0, "raman_active": false, "kinetic_energy": "O 94%"}, {"frequency_cm-1": 233, "symmetry": "B1u (∥ c)", "relative_intensity": 0, "raman_active": false, "kinetic_energy": "O 50%, Sc 48%"}, {"frequency_cm-1": 235, "symmetry": "Au", "relative_intensity": null, "raman_active": false, "kinetic_energy": "O 98%"}, {"frequency_cm-1": 259, "symmetry": "B2g", "relative_intensity": null, "raman_active": true, "kinetic_energy": "O 37%, Sc 36%, Ti 27%"}, {"frequency_cm-1": 263, "symmetry": "B1g", "relative_intensity": null, "raman_active": true, "kinetic_energy": "O 58%, Ti 30%"}, {"frequency_cm-1": 270, "symmetry": "B3u (∥ a)", "relative_intensity": 22, "raman_active": false, "kinetic_energy": "O 53%, Sc 34%"}, {"frequency_cm-1": 277, "symmetry": "B3g", "relative_intensity": null, "raman_active": true, "kinetic_energy": "O 81%"}, {"frequency_cm-1": 279, "symmetry": "B1u (∥ c)", "relative_intensity": 11, "raman_active": false, "kinetic_energy": "O 51%, Sc 35%"}, {"frequency_cm-1": 279, "symmetry": "Ag", "relative_intensity": null, "raman_active": true, "kinetic_energy": "Sc 50%, O 43%"}, {"frequency_cm-1": 285, "symmetry": "B2g", "relative_intensity": null, "raman_active": true, "kinetic_energy": "Sc 51%, O 35%"}, {"frequency_cm-1": 287, "symmetry": "Ag", "relative_intensity": null, "raman_active": true, "kinetic_energy": "O 55%, Ti 25%, Sc 19%"}, {"frequency_cm-1": 290, "symmetry": "B2g", "relative_intensity": null, "raman_active": true, "kinetic_energy": "O 93%"}, {"frequency_cm-1": 297, "symmetry": "B2u (∥ b)", "relative_intensity": 85, "raman_active": false, "kinetic_energy": "O 70%, Ti 15%"}, {"frequency_cm-1": 310, "symmetry": "B1u (∥ c)", "relative_intensity": 1, "raman_active": false, "kinetic_energy": "O 84%"}, {"frequency_cm-1": 312, "symmetry": "Au", "relative_intensity": null, "raman_active": false, "kinetic_energy": "O 79%"}, {"frequency_cm-1": 335, "symmetry": "B3u (∥ a)", "relative_intensity": 8, "raman_active": false, "kinetic_energy": "O 90%"}, {"frequency_cm-1": 341, "symmetry": "B3u (∥ a)", "relative_intensity": 0, "raman_active": false, "kinetic_energy": "O 74%, Sc 23%"}, {"frequency_cm-1": 341, "symmetry": "B1u (∥ c)", "relative_intensity": 57, "raman_active": false, "kinetic_energy": "O 42%, Sc 31%, Ti 28%"}, {"frequency_cm-1": 349, "symmetry": "Ag", "relative_intensity": null, "raman_active": true, "kinetic_energy": "O 56%, Sc 26%, Ti 18%"}, {"frequency_cm-1": 353, "symmetry": "B2g", "relative_intensity": null, "raman_active": true, "kinetic_energy": "O 88%"}, {"frequency_cm-1": 367, "symmetry": "B1u (∥ c)", "relative_intensity": 0, "raman_active": false, "kinetic_energy": "O 77%, Ti 16%"}, {"frequency_cm-1": 370, "symmetry": "B3g", "relative_intensity": null, "raman_active": true, "kinetic_energy": "O 96%"}, {"frequency_cm-1": 374, "symmetry": "B1g", "relative_intensity": null, "raman_active": true, "kinetic_energy": "O 93%"}, {"frequency_cm-1": 377, "symmetry": "Au", "relative_intensity": null, "raman_active": false, "kinetic_energy": "O 97%"}, {"frequency_cm-1": 379, "symmetry": "B3g", "relative_intensity": null, "raman_active": true, "kinetic_energy": "O 94%"}, {"frequency_cm-1": 385, "symmetry": "Ag", "relative_intensity": null, "raman_active": true, "kinetic_energy": "Sc 51%, O 46%"}, {"frequency_cm-1": 387, "symmetry": "B3u (∥ a)", "relative_intensity": 45, "raman_active": false, "kinetic_energy": "O 63%, Ti 27%"}, {"frequency_cm-1": 387, "symmetry": "B1u (∥ c)", "relative_intensity": 3, "raman_active": false, "kinetic_energy": "O 79%"}, {"frequency_cm-1": 390, "symmetry": "B1g", "relative_intensity": null, "raman_active": true, "kinetic_energy": "O 96%"}, {"frequency_cm-1": 393, "symmetry": "B2u (∥ b)", "relative_intensity": 8, "raman_active": false, "kinetic_energy": "O 96%"}, {"frequency_cm-1": 402, "symmetry": "B2g", "relative_intensity": null, "raman_active": true, "kinetic_energy": "O 46%, Sc 42%"}, {"frequency_cm-1": 417, "symmetry": "B1u (∥ c)", "relative_intensity": 30, "raman_active": false, "kinetic_energy": "Sc 53%, O 45%"}, {"frequency_cm-1": 427, "symmetry": "Ag", "relative_intensity": null, "raman_active": true, "kinetic_energy": "O 95%"}, {"frequency_cm-1": 440, "symmetry": "B2g", "relative_intensity": null, "raman_active": true, "kinetic_energy": "O 98%"}, {"frequency_cm-1": 450, "symmetry": "B3u (∥ a)", "relative_intensity": 28, "raman_active": false, "kinetic_energy": "O 67%, Sc 24%"}, {"frequency_cm-1": 453, "symmetry": "Ag", "relative_intensity": null, "raman_active": true, "kinetic_energy": "O 97%"}, {"frequency_cm-1": 460, "symmetry": "B2u (∥ b)", "relative_intensity": 66, "raman_active": false, "kinetic_energy": "O 90%"}, {"frequency_cm-1": 462, "symmetry": "Au", "relative_intensity": null, "raman_active": false, "kinetic_energy": "O 90%"}, {"frequency_cm-1": 464, "symmetry": "B1g", "relative_intensity": null, "raman_active": true, "kinetic_energy": "O 93%"}, {"frequency_cm-1": 466, "symmetry": "B3g", "relative_intensity": null, "raman_active": true, "kinetic_energy": "O 93%"}, {"frequency_cm-1": 476, "symmetry": "Ag", "relative_intensity": null, "raman_active": true, "kinetic_energy": "O 89%"}, {"frequency_cm-1": 487, "symmetry": "B1u (∥ c)", "relative_intensity": 16, "raman_active": false, "kinetic_energy": "O 69%, Ti 18%"}, {"frequency_cm-1": 498, "symmetry": "B3u (∥ a)", "relative_intensity": 3, "raman_active": false, "kinetic_energy": "O 75%"}, {"frequency_cm-1": 514, "symmetry": "B2g", "relative_intensity": null, "raman_active": true, "kinetic_energy": "O 57%, Sc 36%"}, {"frequency_cm-1": 519, "symmetry": "Ag", "relative_intensity": null, "raman_active": true, "kinetic_energy": "O 79%, Ti 15%"}, {"frequency_cm-1": 522, "symmetry": "B2g", "relative_intensity": null, "raman_active": true, "kinetic_energy": "O 75%"}, {"frequency_cm-1": 541, "symmetry": "B3u (∥ a)", "relative_intensity": 0, "raman_active": false, "kinetic_energy": "O 93%"}, {"frequency_cm-1": 547, "symmetry": "B1u (∥ c)", "relative_intensity": 0, "raman_active": false, "kinetic_energy": "O 80%, Sc 16%"}, {"frequency_cm-1": 572, "symmetry": "B2g", "relative_intensity": null, "raman_active": true, "kinetic_energy": "O 86%"}, {"frequency_cm-1": 580, "symmetry": "Ag", "relative_intensity": null, "raman_active": true, "kinetic_energy": "O 88%"}, {"frequency_cm-1": 584, "symmetry": "B3u (∥ a)", "relative_intensity": 19, "raman_active": false, "kinetic_energy": "O 89%"}, {"frequency_cm-1": 635, "symmetry": "B2u (∥ b)", "relative_intensity": 100, "raman_active": false, "kinetic_energy": "O 87%", "motion": "stretches Ti–O"}, {"frequency_cm-1": 636, "symmetry": "Au", "relative_intensity": null, "raman_active": false, "kinetic_energy": "O 87%", "motion": "stretches Ti–O"}, {"frequency_cm-1": 641, "symmetry": "Ag", "relative_intensity": null, "raman_active": true, "kinetic_energy": "O 86%", "motion": "stretches Ti–O"}, {"frequency_cm-1": 642, "symmetry": "B1u (∥ c)", "relative_intensity": 0, "raman_active": false, "kinetic_energy": "O 97%"}, {"frequency_cm-1": 646, "symmetry": "B2g", "relative_intensity": null, "raman_active": true, "kinetic_energy": "O 80%, Sc 17%"}, {"frequency_cm-1": 656, "symmetry": "B1u (∥ c)", "relative_intensity": 3, "raman_active": false, "kinetic_energy": "O 76%, Sc 18%"}, {"frequency_cm-1": 663, "symmetry": "B3u (∥ a)", "relative_intensity": 5, "raman_active": false, "kinetic_energy": "O 93%", "motion": "stretches Ti–O"}, {"frequency_cm-1": 683, "symmetry": "B2g", "relative_intensity": null, "raman_active": true, "kinetic_energy": "O 89%"}, {"frequency_cm-1": 731, "symmetry": "B1g", "relative_intensity": null, "raman_active": true, "kinetic_energy": "O 93%", "motion": "stretches Ti–O"}, {"frequency_cm-1": 731, "symmetry": "B3g", "relative_intensity": null, "raman_active": true, "kinetic_energy": "O 93%", "motion": "stretches Ti–O"}, {"frequency_cm-1": 745, "symmetry": "B1u (∥ c)", "relative_intensity": 9, "raman_active": false, "kinetic_energy": "O 93%", "motion": "stretches Ti–O"}, {"frequency_cm-1": 754, "symmetry": "B3u (∥ a)", "relative_intensity": 4, "raman_active": false, "kinetic_energy": "O 78%, Ti 17%", "motion": "stretches Ti–O"}, {"frequency_cm-1": 765, "symmetry": "Ag", "relative_intensity": null, "raman_active": true, "kinetic_energy": "O 83%, Ti 15%", "motion": "stretches Ti–O"}, {"frequency_cm-1": 801, "symmetry": "B2g", "relative_intensity": null, "raman_active": true, "kinetic_energy": "O 82%", "motion": "stretches Ti–O"}]}, "ground_state": {"method": "r²SCAN", "program": "dft", "energy_above_hull_meV_per_atom": 32, "magnetic_order": "none"}, "notes_on_the_results": {"notes": ["The second strongest line, at 297 cm⁻¹, is 85% as strong as the strongest, so a small error could make them change places.", "The Born charges, as means over directions and each element's atoms, are 3.92 for Sc, 5.54 for Ti and −2.68 for O. A line's dipole needn't follow from the mean Born charges, since their principal values run from 4.46 to 6.66 for Ti and from −5.68 to −1.37 for O.", "The remaining notes are on the crystal's structure and ground state.", "The crystal lies 32 meV per atom above another structure of this formula, one from the Materials Project in space group Cmc2_1."]}, "run_times": {"this_property": ["r²SCAN DFPT Γ-point phonons, permittivity and Born charges with their ground state (32 atoms, 30 k-points, further k-points of its own for the field's response): 2.8 min on 16 vCPUs (Intel Xeon)."]}}